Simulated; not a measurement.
{"formula": "PuIr3B2", "space_group": "P6/mmm", "property": "optical response and colour of a metal", "method": {"name": "r²SCAN", "program": "dft", "known_error": "In our tests on 21 metals, its reflectance near 633 nm missed the measured one by 4 percentage points in the median, but by 19 to 28 in copper, TiN and AuAl₂, and in an earlier test by 38 in VN."}, "notes": ["The spectrum is that of independent particles, without local fields or spin–orbit coupling. The free electrons' damping isn't calculated, but taken as 0.1 eV. The transitions between bands are smeared by 0.1 eV, and their lifetimes, which would smooth peaks and dips, are left out.", "A reflectance is a flat surface's at normal incidence, and the colour is that of its mirror reflection in daylight. They and ε are means over polarisations. The film is free-standing and has that mean ε, and the sunlight is AM1.5G. The sphere is far smaller than the wavelength, and a value for a range is a mean over photon energy.", "These are the figures of the magnetic order that is given, and can change much with that order. The plasma energy and colour can be far off if the moments are false. Correlation, which makes the electrons of a narrow f band heavier, is left out, so the real plasma energies are probably lower. r²SCAN misplaces the f levels of Pu, so the transitions from or to them are unreliable.", "The lowest plasmon is taken as the first energy at which ε₁ rises through zero with an ε₂ under 2, or under 5 if that zero is sharp. The strongest peak of energy loss can lie far higher. Over 8 eV ε₁ often grazes zero, so the plasmon can be many eV wide, and another zero could have counted. Its energy hasn't been tested against measurement.", "The remaining notes are on the crystal's structure and ground state.", "A partly filled 5f shell has several states in r²SCAN, and a calculation can end in one that is up to 0.1 eV per atom above the lowest, with another gap and another ranking of the magnetic orders. In our tests, r²SCAN's volumes for metals with moments on plutonium ran from 6% too small to 10% too large.", "The ground state's moments on plutonium are the spins alone, without the orbital moments that spin–orbit coupling brings. The real moments on plutonium, and their order, may be quite different, and in many such metals they vanish.", "DFT can miss strong correlation in the 5f bands of plutonium, so the real states at the Fermi level may be quite different.", "r²SCAN can give a metal moments that are too large, or that the real one lacks, and can choose the wrong order."], "caution": "The crystal's structure or ground state is in some doubt; see the notes after the results.", "values": {"unscreened_plasma_energy_of_free_electrons_eV": 3.43, "least_unscreened_plasma_energy_over_polarisations_eV": 3.35, "polarisation_of_plasmon_and_onset": "none, as they are those of the mean ε", "lowest_plasmon_eV": 15.91, "interband_onset_eV": null, "reflectance_percent": {"450 nm": 46, "550 nm": 45, "633 nm": 49, "650 nm": 50}, "permittivity_at_633_nm": {"ε1": 5.4, "ε2": 18}, "interband_ε2": {"0.5 eV": 29, "0.75 eV": 18, "1 eV": 18, "1.25 eV": 22, "1.5 eV": 27, "2 eV": 18, "3 eV": 17, "5 eV": 11}, "colour_CIELAB": {"L*": 73, "a*": 2, "b*": 0, "C*": 2}, "sunlight_absorbed_by_an_opaque_piece_percent": 49, "daylight_through_a_10_nm_film_percent": 27, "width_of_hyperbolic_range_eV": 0.0, "absorption_of_a_small_sphere_in_water_um2_per_um3": {"400 to 700 nm": 12, "700 to 1350 nm": 4.5}, "mean_interband_ε2_from_800_to_2500_nm": 21}, "structure": {"cell": {"a": 5.68, "c": 2.893}, "sites": [["Pu", "1a", 0, 0, 0], ["Ir", "3g", 0.5, 0, 0.5], ["B", "2c", "1/3", "2/3", 0]], "relaxed_in": "r²SCAN", "starting_structure": "a calculated one from the Materials Project"}, "ground_state": {"method": "r²SCAN", "program": "dft", "energy_above_hull_meV_per_atom": 0, "magnetic_order": "antiferromagnetic"}, "notes_on_the_results": {"notes": ["The free electrons' plasma energy is 3.43 eV (3.5 across c and 3.4 along c). The mean ε₁ first rises through zero at 0.76 eV, but with an ε₂ of 21 that is too damped to count as a plasmon. The lowest zero that is sharp, or has little loss, is the plasmon at 15.91 eV.", "Up to 8 eV, the mean ε₂ of the transitions between bands has a local peak of 27 at 1.5 eV. It is already over 1 at 0.3 eV, the lowest energy that is looked at, so no onset is given. A clear window, in which it stays under 1 just above the plasmon, is looked for only where the plasmon lies under 5 eV.", "The absorption of a small sphere of it in water has no strong, clear peak between 0.5 and 5 eV, but rises to 42 μm² per μm³ by 5 eV. The sphere's plasmon needs ε₁ near −3.5 and a small ε₂.", "From 6.00 eV to 7.08 eV, ε₁ is negative for one polarisation and positive for another, and that is the widest of several such stretches. But to count as hyperbolic it has to be larger in size than ε₂ in both, and no such range is 0.05 eV wide. Within that stretch it comes nearest at 6.88 eV, where ε is 1.4 + 7.8i across c and −1.2 + 8.8i along c.", "The remaining notes are on the crystal's structure and ground state.", "Spin–orbit coupling takes the ground state's density of states at the Fermi level from 0.32 to 0.66 per eV per atom. So large a change may come from a sharp peak, and is then unreliable."]}, "run_times": {"this_property": ["r²SCAN single point with independent-particle optics (12 atoms, 1,224 k-points, 105 empty bands, spin-polarised): 40 min on 16 vCPUs (AMD EPYC)."]}}